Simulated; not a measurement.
{"formula": "Nb2Pd3", "space_group": "I4/mmm", "property": "electric field gradients and quadrupole couplings", "method": {"name": "r²SCAN", "program": "our DFT code", "known_error": "In our tests on 74 crystals, 83 quadrupole couplings of various elements lay typically 10% from the measured ones, and within 25% four times in five, though small ones can be far off."}, "notes": ["The gradients are for atoms at rest. Vzz is the tensor's principal value of largest size. A coupling is the size of eQVzz/h, for the isotope's tabulated quadrupole moment Q (Stone, IAEA, INDC(NDS)-0833, 2021). A site's number counts its element's sites in the structure's order."], "caution": "Some of these results are doubtful; see the notes after them.", "values": {"sites": {"Nb": {"Vzz_1e21_V_per_m2": -0.67, "asymmetry": 0.0, "Vzz_axis": "along c", "isotope": "93Nb", "quadrupole_coupling_size_MHz": 5.16, "highest_NQR_line_MHz": 0.86}, "Pd1": {"Vzz_1e21_V_per_m2": -3.05, "asymmetry": 0.0, "isotope": "105Pd", "quadrupole_coupling_size_MHz": 48.6, "highest_NQR_line_MHz": 14.6}, "Pd2": {"Vzz_1e21_V_per_m2": 2.67, "asymmetry": 0.0, "isotope": "105Pd", "quadrupole_coupling_size_MHz": 42.5, "highest_NQR_line_MHz": 12.8}}}, "structure": {"cell": {"a": 2.817, "c": 20.025}, "sites": [["Nb", "4e", 0, 0, 0.3983], ["Pd", "2a", 0, 0, 0], ["Pd", "4e", 0, 0, 0.1992]], "relaxed_in": "r²SCAN", "starting_structure": "a calculated one from the Alexandria database"}, "ground_state": {"method": "r²SCAN", "program": "our DFT code", "energy_above_hull_meV_per_atom": 76, "magnetic_order": "none"}, "notes_on_the_results": {"notes": ["By Löwdin's projections, Nb's d orbitals hold 4.24 electrons, and dxy + dx²−y² − (dxz + dyz)/2 − dz² is +0.30, with z along the axis of Vzz. These counts move charge from anions to cations, so they compare only between sites with like neighbours, and to about 0.03 electron. A positive imbalance makes Vzz more positive, but uneven p orbitals, which aren't counted, often outweigh it.", "The gradient at Pd1 and Pd2 is what is left of large parts that cancel. In our repeats of gradients over 0.3 × 10²¹ V/m² that passed our other checks, our DFT code's and VASP's sizes differed by over a quarter at 3 of 36 sites of Pd and 12 of 55 of Pt.", "At Pd1 and Pd2, a coarser mesh of k-points may change the gradient by up to a quarter, or by 0.04 × 10²¹ V/m² where it is small."]}, "run_times": {"this_property": ["Our DFT code, r²SCAN single point with electric field gradients, 2 runs (5 atoms): 17 s (2,304 k-points) and 32 s (5,400 k-points) on 4 vCPUs (AMD EPYC).", "Our DFT code, r²SCAN single point (5 atoms, 1,323 k-points): 19 s on 4 vCPUs (AMD EPYC).", "Together these used 4.5 vCPU-minutes."]}}